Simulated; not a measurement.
{"formula": "C7H4CoO2S", "space_group": "C2/c", "property": "magnetic ordering temperature, exchange couplings and magnons", "method": {"name": "r²SCAN+rVV10 fit to collinear orders' energies, with a classical Monte Carlo", "program": "The DFT code and UppASD 6.0.2", "known_error": "On insulators in our tests, it came within a quarter of the measured ordering temperature for 8 of 17, and was mostly too high."}, "notes": ["The couplings are from the energies of collinear orders, with the relaxed crystal held. 15 runs were made, in cells of up to 120 atoms. The k-meshes have 9 to 15 points.", "The Curie–Weiss temperature is much rougher than an ordering temperature, and can have the wrong sign where couplings compete.", "A coupling's neighbours are the number of such pairs that an atom of its first site has, on average.", "With the same couplings, quantum spins S would have mean-field and Curie–Weiss temperatures (S + 1)/S times as large as these classical ones.", "The remaining notes are on the crystal's structure and ground state.", "Without a U, the gap in r²SCAN+rVV10 of a compound with moments on an open d shell can be several times too narrow.", "r²SCAN+rVV10 can choose the wrong magnetic order, or give one to a crystal that really has none."], "caution": "Some of these results are doubtful; see the notes after them.", "values": {"neel_temperature_K": 48, "mean_field_temperature_K": 323, "curie_weiss_temperature_K": -359, "model_keeps_the_order": true, "magnon_bandwidth_meV": 54, "fastest_magnon_speed_km_per_s": 26, "mean_spins_with_what_they_induce_μB": {"Co": 3.0}, "chief_couplings": [{"pair": "Co–Co", "distance_Å": 3.34, "neighbours": 1, "spins": "opposed", "J_meV": -2.5}, {"pair": "Co–Co", "distance_Å": 3.38, "neighbours": 2, "spins": "opposed", "J_meV": -42.3}, {"pair": "Co–Co", "distance_Å": 4.83, "neighbours": 1, "spins": "opposed", "J_meV": -0.6}, {"pair": "Co–Co", "distance_Å": 5.07, "neighbours": 2, "spins": "parallel", "J_meV": 0.09}, {"pair": "Co–Co", "distance_Å": 5.39, "neighbours": 2, "spins": "parallel", "J_meV": -0.6}, {"pair": "Co–Co", "distance_Å": 6.56, "neighbours": 2, "spins": "parallel", "J_meV": -1.8}, {"pair": "Co–Co", "distance_Å": 7.13, "neighbours": 1, "spins": "opposed", "J_meV": -0.32}]}, "structure": {"cell": {"a": 27.707, "b": 7.582, "c": 6.563, "beta": 101.92}, "sites": [["Co", "8f", 0.2228, 0.0529, 0.496], ["H", "8f", 0.0064, 0.185, 0.5445], ["H", "8f", 0.0351, 0.4908, 0.6397], ["H", "8f", 0.0676, 0.0572, 0.067], ["H", "8f", 0.1247, 0.4484, 0.246], ["C", "8f", 0.0455, 0.2134, 0.5916], ["C", "8f", 0.0614, 0.3844, 0.6449], ["C", "8f", 0.0796, 0.0773, 0.6028], ["C", "8f", 0.1115, 0.419, 0.7055], ["C", "8f", 0.1301, 0.1102, 0.6625], ["C", "8f", 0.1461, 0.2844, 0.7111], ["C", "8f", 0.1989, 0.3358, 0.7667], ["O", "8f", 0.2112, 0.4485, 0.9083], ["O", "8f", 0.2298, 0.2706, 0.6666], ["S", "8f", 0.1705, 0.0735, 0.1829]], "relaxed_in": "r²SCAN+rVV10", "starting_structure": "a measured one from the Crystallography Open Database"}, "ground_state": {"method": "r²SCAN+rVV10", "program": "dft", "energy_above_hull_meV_per_atom": 228, "magnetic_order": "antiferromagnetic"}, "notes_on_the_results": {"notes": ["They are fitted to E = −Σ J e·e over pairs of unit vectors, so a positive J favours parallel spins. There are 8 couplings, out to 12.1 Å, which take in those of longer bonds. Of the couplings, 1 is too small to tell from none, and taken as none. The fit misses the energies by 0.00 meV per spin, where those energies span 88 meV per spin.", "All of one atom's couplings add up to: Co +83.5 meV. In such a sum each counts as positive where it favours this order. In the model, parallel spins lie 88 meV per spin above this order, with the structure held.", "In the model this order is stable against every small turn, so no spiral, canting or other order lies lower.", "In one direction its order has next to no stiffness, since its layers or chains are hardly coupled or since couplings cancel, and a lone layer or chain of such spins never quite orders. So the Monte Carlo's figure is only an estimate: the temperature at which the order spreads across the finite sample that was simulated, or across one of its layers. Whether and where the real crystal orders would depend on its anisotropy and on quantum fluctuations, which are left out.", "The magnons are from linear spin-wave theory without anisotropy. The long waves' speed in the slowest direction couldn't be settled."]}, "run_times": {"this_property": ["r²SCAN+rVV10 single point, 15 runs (spin-polarised): from 16 s (60 atoms, 15 k-points) to 43 s (120 atoms, 12 k-points) on 16 vCPUs (AMD EPYC), summing to 7.2 min.", "UppASD, classical Heisenberg Monte Carlo temperature scan with the model's ground state and spin waves (4 spins and 22 couplings per cell, supercells of some thousands of spins): 25 s on 16 vCPUs (AMD EPYC).", "Together these used 2.0 vCPU-hours."]}}